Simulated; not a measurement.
{"formula": "Cs2Al2Sb2O7", "space_group": "P-3m1", "property": "Bader charges", "method": {"name": "r²SCAN, with Bader's analysis of the density", "program": "our DFT code", "known_error": "In our tests on over 100 crystals, our DFT code's and VASP's mean charges of an element differed by 0.01 e in the median, and by about 0.3 e at most, in perchlorates, where our DFT code's match a calculation with all the electrons."}, "notes": ["Sites are numbered by element in the order of the structure's list, and are given only where an element's atoms differ by 0.05 e or more.", "A Bader charge is not an oxidation state: in a salt it's usually smaller, and in an alloy it also counts how the atoms share the space.", "Our own script averages the atoms' charges, and gives any maximum of the density on a bond between two like atoms of a non-metal or metalloid to those atoms.", "The values leave out spin–orbit coupling.", "The remaining notes are on the crystal's structure and ground state.", "The gap in r²SCAN is typically 20 to 30% too narrow, by our tests."], "values": {"mean_charges_e": {"Cs": 0.87, "Al": 2.57, "Sb": 1.85, "O": -1.51}, "charges_of_unlike_sites_e": {"O1": -1.71, "O2": -1.48}, "mean_basin_volumes_Å3": {"Cs": 33.4, "Al": 3.6, "Sb": 26.0, "O": 17.9}}, "structure": {"cell": {"a": 5.726, "c": 8.96}, "sites": [["Cs", "2d", "1/3", "2/3", 0.4024], ["Al", "2c", 0, 0, 0.1906], ["Sb", "2d", "1/3", "2/3", 0.8546], ["O", "1a", 0, 0, 0], ["O", "6i", 0.1671, 0.8329, 0.7372]], "relaxed_in": "r²SCAN", "starting_structure": "a calculated one from the Materials Project"}, "ground_state": {"method": "r²SCAN", "program": "our DFT code", "energy_above_hull_meV_per_atom": 0, "magnetic_order": "none"}, "run_times": {"this_property": ["Our DFT code, r²SCAN single point with Bader charges (13 atoms, 240 k-points): 17 s on 4 vCPUs (AMD EPYC)."]}}